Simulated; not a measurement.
{"material": "amorphous SiO₂/largely crystalline HfO₂ with an oxide layer of 75% V and 25% Ta", "family": "dipole layers between amorphous silica and largely crystalline hafnia", "design": {"dopant": "Ta", "codopant": "V", "share": 75}, "added_cations_1e14_per_cm2": {"Ta": 1.81, "V": 5.44}, "method": "Learned potentials made this structure. NEP89 quenched the two films, and PET-MAD relaxed them, and then, with every mass set to 25 u, melted the middle of the stack at 5000 K, held it at 3200 K for 4.5 ps, cooled it to 1400 K in 9 ps and then to 100 K, and relaxed it. r²SCAN at 500 eV (PAW, Γ point, dipole correction) then relaxed it for up to 12 steps, towards 0.12 eV/Å. Atoms tagged 0 stayed where the potentials put them, and those tagged 2 moved as one body. The undoped stacks' and crystalline oxides' values were calculated beforehand in the DFT code, with the same PAW files. A threshold shift is the vacuum step of a blank, which is the same stack with a layer of HfO₂, less this stack's.", "check_against_measurements": "This method missed its check: for six elements, differences between mean shifts were 0.32 V off, where 0.25 was allowed and predicting no change gives 0.44. That supports a large change's direction, and not its size. The other quantities are unchecked. No measured shift was compared for V.", "limits": "There is no silicon channel, gate metal or fixed charge, and the layer was put at the interface by hand. The potentials have no explicit long-range electrostatics. PET-MAD's energies favour large dipoles more than r²SCAN's do, so it probably exaggerates differences between layers. The slab's free faces can set its gap. The melt's height is fixed by an assumed volume for each oxide, which the added thickness mostly repeats.", "note": "This is one small glass. Its step scatters from glass to glass by 0.6 to 1.2 V, depending on the layer, so only the mean of many is a prediction. A state's shares are as the DFT code divides it among the atoms, and another division would give other shares.", "zero_of_the_shifts": "The blank only adds HfO₂ to HfO₂, which should shift nothing, yet its vacuum step lies 0.26 ± 0.05 V from that of the stack with no layer, for an unknown cause. So the zero of these shifts is unsure by about that much, and those from the blank were mostly more negative than the measured ones.", "threshold_shift_of_all_cells_V": {"mean": -0.383, "standard_error": 0.068, "cells": 124, "mean_from_the_stack_with_no_layer": -0.123}, "r2SCAN": {"vacuum_step_hafnia_less_silica_eV": -1.861, "slab_gap_eV": 2.097, "highest_filled_state_shares": {"Si": 0.0, "O": 0.95, "Hf": 0.04, "V": 0.0, "Ta": 0.0}, "lowest_empty_state_shares": {"Si": 0.0, "O": 0.24, "Hf": 0.01, "V": 0.71, "Ta": 0.04}, "threshold_shift_V": -0.071, "largest_force_left_eV_per_angstrom": 0.099, "dopants": {"Ta": {"effective_coordination_number": 5.94, "oxygen_bond_angstrom": 1.996, "share_of_its_oxygens_on_Si": 0.0, "share_of_its_oxygens_on_Hf": 0.73}, "V": {"effective_coordination_number": 3.67, "oxygen_bond_angstrom": 1.706, "share_of_its_oxygens_on_Si": 0.14, "share_of_its_oxygens_on_Hf": 0.43}}, "Si_O_Si_bridges": 46, "oxygens_on_one_Si": 4, "O_O_bonds": 0}, "structure_from_the_learned_potentials": {"cell_angstrom": [10.5, 10.5, 30.0], "elements": "Si O O O O Si Si O O O Si O Si O O Si Si O Si Si O O O O O O O Si O O Si O O O O O O O Si O Si Si O O Si O Si O O O O Si O O O O Si O O O Si O O Si O O Si O O Si Si Si O Hf Hf O O O O O O O O Hf O Hf O O O O O Hf O Hf O Hf O O O O O Hf Hf O O Hf Hf O O O O O Hf Hf O O O O Hf Hf O O O O Hf Hf O O O O Hf Hf O O Hf Hf O Hf Hf O O O Hf O O O O O O V O O Ta V O O V O O O V O O O O O O V Ta O V O", "tags": "0000010110110111001010101011001011000011011001010110110111100001101001002212221211111122212121211221211122121112221111221221121112222221122122111111111111111111111111111111", "positions_angstrom": [[2.89, 8.423, 5.831], [7.888, 6.806, 6.179], [8.286, 2.009, 7.157], [9.665, 8.575, 5.683], [4.387, 8.602, 5.256], [9.417, 1.124, 12.588], [6.776, 9.222, 8.712], [4.211, 3.328, 9.887], [0.274, 4.742, 12.597], [8.072, 8.752, 7.849], [1.625, 10.472, 13.498], [0.258, 6.027, 10.291], [1.938, 3.24, 6.898], [7.339, 10.412, 9.656], [4.894, 0.185, 16.648], [9.421, 5.24, 9.858], [1.843, 8.073, 8.372], [3.144, 2.26, 6.418], [7.883, 6.225, 12.434], [1.388, 6.0, 6.373], [6.161, 1.859, 10.65], [4.971, 0.527, 5.666], [2.196, 9.52, 12.316], [1.742, 9.541, 5.474], [9.758, 3.627, 9.922], [8.966, 5.626, 8.367], [8.34, 5.848, 10.917], [9.618, 4.115, 13.58], [0.643, 9.047, 7.831], [0.4, 2.81, 6.594], [0.061, 2.186, 10.004], [2.182, 4.626, 6.135], [4.128, 7.842, 11.486], [8.156, 4.798, 13.203], [7.006, 9.18, 5.421], [5.868, 2.868, 6.11], [1.496, 6.551, 7.904], [10.315, 5.756, 6.075], [2.554, 8.18, 11.492], [6.193, 8.088, 9.745], [8.16, 8.385, 6.254], [6.833, 0.433, 11.125], [9.392, 2.539, 13.339], [10.125, 0.452, 6.203], [8.85, 5.644, 6.744], [1.612, 2.304, 10.537], [0.329, 9.528, 6.293], [2.09, 8.3, 9.935], [4.987, 1.571, 8.169], [9.888, 1.238, 11.074], [1.766, 6.949, 12.205], [9.874, 1.693, 7.175], [7.892, 0.592, 12.357], [5.863, 9.752, 11.699], [2.157, 7.042, 5.396], [6.497, 7.05, 12.188], [5.688, 8.17, 11.299], [2.394, 4.76, 10.909], [8.61, 7.196, 13.609], [5.635, 9.435, 7.586], [4.702, 1.822, 6.577], [6.578, 3.609, 8.472], [3.113, 8.473, 7.448], [1.175, 5.598, 11.556], [1.962, 9.895, 14.977], [1.97, 3.516, 8.483], [2.61, 3.472, 9.976], [10.328, 1.296, 8.66], [8.047, 4.34, 6.28], [5.54, 2.596, 9.323], [7.188, 3.207, 7.002], [5.518, 9.542, 5.972], [3.45, 2.134, 22.917], [10.45, 0.664, 24.31], [1.826, 7.474, 19.238], [6.946, 2.134, 22.921], [5.195, 4.622, 24.687], [5.201, 7.063, 24.738], [6.96, 9.076, 18.847], [5.202, 9.871, 24.683], [5.367, 1.657, 14.348], [8.689, 4.121, 17.591], [8.621, 8.924, 21.18], [3.353, 10.231, 20.601], [5.156, 0.761, 20.987], [0.016, 4.922, 20.549], [10.447, 4.662, 22.73], [10.444, 7.385, 22.924], [10.455, 9.913, 22.726], [5.386, 8.739, 21.016], [1.702, 9.868, 24.681], [5.236, 7.615, 19.27], [3.447, 4.663, 22.731], [3.473, 4.971, 20.597], [10.448, 2.137, 22.924], [7.12, 5.12, 20.679], [1.599, 8.721, 20.959], [3.448, 7.383, 22.927], [8.696, 4.622, 24.685], [8.538, 3.489, 21.04], [6.952, 7.381, 22.918], [1.824, 2.272, 19.121], [8.652, 9.793, 17.627], [1.708, 6.058, 20.867], [1.702, 1.81, 24.733], [3.451, 0.664, 24.308], [5.18, 2.235, 19.602], [8.694, 7.066, 24.744], [8.907, 0.924, 20.508], [7.342, 5.709, 15.784], [9.078, 1.239, 17.881], [3.454, 9.908, 22.726], [6.948, 5.915, 24.314], [8.696, 3.252, 23.212], [5.066, 3.528, 21.107], [3.53, 8.826, 19.243], [2.261, 5.523, 16.408], [8.845, 6.008, 20.637], [6.947, 0.666, 24.312], [8.698, 8.502, 23.209], [10.379, 3.164, 19.348], [1.696, 4.618, 24.685], [8.702, 9.874, 24.677], [5.303, 6.092, 20.743], [0.056, 4.764, 16.989], [1.697, 8.499, 23.209], [2.462, 1.388, 13.413], [3.562, 1.165, 19.113], [6.826, 3.676, 19.166], [5.196, 1.815, 24.74], [5.197, 3.254, 23.212], [5.201, 8.5, 23.21], [1.692, 7.06, 24.739], [6.949, 9.911, 22.729], [10.443, 5.914, 24.315], [6.974, 10.118, 20.623], [1.885, 3.486, 20.918], [1.699, 3.252, 23.21], [3.445, 5.913, 24.317], [9.803, 6.696, 16.182], [8.696, 1.814, 24.739], [6.949, 4.659, 22.73], [10.332, 9.96, 20.645], [3.4, 3.091, 15.653], [6.87, 1.22, 19.222], [3.483, 6.358, 19.031], [6.263, 2.727, 16.862], [7.672, 8.337, 16.257], [3.556, 3.668, 18.872], [3.192, 4.304, 16.944], [1.48, 0.737, 20.473], [1.534, 3.422, 17.407], [6.779, 4.723, 17.357], [5.973, 1.303, 15.956], [0.462, 5.889, 18.683], [1.44, 0.647, 17.57], [1.218, 9.796, 16.599], [3.983, 3.611, 13.07], [10.105, 4.322, 15.091], [1.685, 8.356, 17.364], [8.414, 7.01, 15.376], [6.735, 6.123, 18.606], [7.278, 0.228, 15.994], [4.882, 4.878, 16.968], [5.106, 7.91, 17.162], [10.045, 9.115, 18.876], [5.394, 8.736, 14.701], [5.836, 9.042, 16.18], [8.542, 2.407, 19.247], [0.01, 0.18, 13.338], [3.748, 2.422, 14.061], [10.057, 9.645, 16.204]]}, "structure_after_r2SCAN": {"cell_angstrom": [10.5, 10.5, 30.0], "elements": "Si O O O O Si Si O O O Si O Si O O Si Si O Si Si O O O O O O O Si O O Si O O O O O O O Si O Si Si O O Si O Si O O O O Si O O O O Si O O O Si O O Si O O Si O O Si Si Si O Hf Hf O O O O O O O O Hf O Hf O O O O O Hf O Hf O Hf O O O O O Hf Hf O O Hf Hf O O O O O Hf Hf O O O O Hf Hf O O O O Hf Hf O O O O Hf Hf O O Hf Hf O Hf Hf O O O Hf O O O O O O V O O Ta V O O V O O O V O O O O O O V Ta O V O", "tags": "0000010110110111001010101011001011000011011001010110110111100001101001002212221211111122212121211221211122121112221111221221121112222221122122111111111111111111111111111111", "positions_angstrom": [[2.89, 8.423, 5.831], [7.888, 6.806, 6.179], [8.286, 2.009, 7.157], [9.665, 8.575, 5.683], [4.387, 8.602, 5.256], [9.314, 1.117, 12.541], [6.776, 9.222, 8.712], [4.188, 3.361, 9.875], [0.188, 4.729, 12.587], [8.072, 8.752, 7.849], [1.459, 10.456, 13.415], [0.169, 6.092, 10.335], [1.938, 3.24, 6.898], [7.309, 10.418, 9.658], [4.471, 0.271, 16.382], [9.389, 5.248, 9.851], [1.843, 8.073, 8.372], [3.144, 2.26, 6.418], [7.757, 6.167, 12.351], [1.388, 6.0, 6.373], [6.097, 1.863, 10.64], [4.971, 0.527, 5.666], [2.117, 9.492, 12.306], [1.742, 9.541, 5.474], [9.766, 3.65, 9.912], [8.966, 5.626, 8.367], [8.241, 5.826, 10.848], [9.486, 4.099, 13.512], [0.643, 9.047, 7.831], [0.4, 2.81, 6.594], [0.044, 2.2, 9.995], [2.182, 4.626, 6.135], [4.063, 7.839, 11.457], [8.017, 4.722, 13.081], [7.006, 9.18, 5.421], [5.868, 2.868, 6.11], [1.496, 6.551, 7.904], [10.315, 5.756, 6.075], [2.492, 8.152, 11.492], [6.174, 8.085, 9.729], [8.16, 8.385, 6.254], [6.751, 0.434, 11.103], [9.357, 2.507, 13.334], [10.125, 0.452, 6.203], [8.85, 5.644, 6.744], [1.592, 2.307, 10.536], [0.329, 9.528, 6.293], [2.039, 8.282, 9.94], [4.987, 1.571, 8.169], [9.798, 1.283, 11.042], [1.724, 6.927, 12.232], [9.874, 1.693, 7.175], [7.788, 0.608, 12.343], [5.79, 9.742, 11.665], [2.157, 7.042, 5.396], [6.383, 7.006, 12.138], [5.619, 8.161, 11.26], [2.298, 4.792, 10.854], [8.477, 7.133, 13.532], [5.635, 9.435, 7.586], [4.702, 1.822, 6.577], [6.578, 3.609, 8.472], [3.113, 8.473, 7.448], [1.1, 5.603, 11.561], [1.742, 9.964, 14.933], [1.97, 3.516, 8.483], [2.583, 3.484, 9.974], [10.328, 1.296, 8.66], [8.047, 4.34, 6.28], [5.514, 2.618, 9.31], [7.188, 3.207, 7.002], [5.518, 9.542, 5.972], [3.0, 2.248, 22.687], [10.0, 0.778, 24.08], [1.38, 7.573, 19.051], [6.496, 2.248, 22.691], [4.745, 4.735, 24.457], [4.751, 7.177, 24.508], [6.558, 9.23, 18.598], [4.752, 9.985, 24.453], [5.07, 1.714, 14.093], [8.189, 4.137, 17.413], [8.175, 9.054, 20.946], [2.917, 10.331, 20.379], [4.711, 0.876, 20.773], [-0.432, 5.014, 20.347], [9.997, 4.776, 22.5], [9.994, 7.499, 22.694], [10.005, 10.027, 22.496], [4.953, 8.863, 20.766], [1.252, 9.982, 24.451], [4.779, 7.721, 19.041], [2.997, 4.777, 22.501], [3.027, 5.09, 20.384], [9.998, 2.251, 22.694], [6.675, 5.222, 20.448], [1.167, 8.836, 20.746], [2.998, 7.497, 22.697], [8.246, 4.736, 24.455], [8.123, 3.589, 20.76], [6.502, 7.495, 22.688], [1.39, 2.35, 18.93], [8.267, 9.84, 17.388], [1.262, 6.165, 20.684], [1.252, 1.924, 24.503], [3.001, 0.778, 24.078], [4.721, 2.348, 19.403], [8.244, 7.18, 24.514], [8.53, 1.047, 20.211], [6.93, 5.756, 15.538], [8.593, 1.317, 17.606], [3.004, 10.022, 22.496], [6.498, 6.029, 24.084], [8.246, 3.366, 22.982], [4.618, 3.648, 20.892], [3.084, 8.934, 19.017], [1.847, 5.583, 16.242], [8.399, 6.112, 20.426], [6.497, 0.78, 24.082], [8.248, 8.615, 22.979], [9.956, 3.344, 18.969], [1.246, 4.732, 24.456], [8.252, 9.988, 24.447], [4.863, 6.203, 20.521], [-0.386, 4.707, 16.961], [1.247, 8.613, 22.979], [2.2, 1.409, 13.263], [3.122, 1.262, 18.899], [6.325, 3.789, 18.936], [4.746, 1.929, 24.51], [4.747, 3.368, 22.982], [4.751, 8.614, 22.98], [1.242, 7.174, 24.509], [6.498, 10.025, 22.499], [9.993, 6.028, 24.085], [6.545, 10.235, 20.388], [1.395, 3.591, 20.703], [1.249, 3.366, 22.98], [2.995, 6.027, 24.087], [9.366, 6.667, 16.189], [8.246, 1.928, 24.509], [6.499, 4.773, 22.5], [9.895, 10.072, 20.422], [3.069, 3.2, 15.384], [6.425, 1.361, 19.037], [3.041, 6.471, 18.833], [5.888, 2.802, 16.611], [7.286, 8.382, 16.048], [3.094, 3.775, 18.678], [2.746, 4.341, 16.722], [1.05, 0.849, 20.288], [1.186, 3.398, 17.139], [6.306, 4.842, 17.143], [5.592, 1.372, 15.732], [0.054, 5.961, 18.512], [0.974, 0.673, 17.459], [0.822, 9.837, 16.446], [3.687, 3.636, 12.789], [9.834, 4.363, 15.042], [1.254, 8.37, 17.165], [8.075, 7.023, 15.26], [6.321, 6.242, 18.384], [6.866, 0.254, 15.791], [4.447, 4.936, 16.816], [4.697, 8.015, 16.95], [9.648, 9.192, 18.657], [5.025, 8.803, 14.485], [5.455, 9.133, 15.96], [8.069, 2.526, 18.94], [-0.151, 0.082, 13.234], [3.466, 2.488, 13.834], [9.686, 9.693, 15.958]]}, "run_times": ["melt and quench of 2 cells with the learned potential PET-MAD, 64 runs (172 atoms): 4,335 to 5,712 s each on 4 vCPUs (AMD EPYC).", "r²SCAN relaxation, 128 runs (172 atoms): 114 to 1,247 s each on 16 vCPUs (AMD EPYC, Intel Xeon).", "HSE06 single point, 4 runs (172 atoms): 740 to 2,369 s each on 16 vCPUs (AMD EPYC, Intel Xeon)."]}